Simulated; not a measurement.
{"formula": "BaAg2HfSe4", "space_group": "I222", "property": "band gap under pressure", "method": {"name": "r²SCAN+rVV10, from cells of slightly less and more volume with the shape and atoms relaxed, at 0 K", "program": "dft", "known_error": "In our tests of r²SCAN on nine mostly stiff crystals without moments, the gap's dE/d ln V was on average 1.0 eV from the measured one and its dE/dP 7 meV per GPa, though a soft crystal's error per GPa can be many times that."}, "notes": ["The slopes leave out spin–orbit coupling, which can change them.", "The remaining notes are on the crystal's structure and ground state.", "r²SCAN+rVV10 puts Cu's and Ag's filled d levels too high, so such a compound's gap is typically 0.6 to 1.1 eV too narrow, and can close."], "values": {"gap_slope_with_pressure_meV_per_GPa": -97.6, "gap_slope_with_log_volume_eV": 3.53, "least_direct_gap_slope_with_log_volume_eV": 3.9, "hydrostatic_bulk_modulus_GPa": 36.1}, "structure": {"cell": {"a": 6.865, "b": 7.573, "c": 8.509}, "sites": [["Ag", "4i", 0, 0, 0.333], ["Ba", "2b", 0.5, 0, 0], ["Hf", "2d", 0, 0.5, 0], ["Se", "8k", 0.1996, 0.2998, 0.8271]], "relaxed_in": "r²SCAN+rVV10", "starting_structure": "a calculated one from the Alexandria database"}, "ground_state": {"method": "r²SCAN+rVV10", "program": "dft", "energy_above_hull_meV_per_atom": 91, "band_gap_eV": 1.0, "band_gap_with_spin_orbit_eV": 0.99, "magnetic_order": "none"}, "notes_on_the_results": {"notes": ["With 2% less and more volume (steps of 0.02 in ln V), and the shape and atoms relaxed, the pressure changes by +0.77 and −0.68 GPa, which is a bulk modulus of 36.1 GPa. Each 1% of volume changes a by 0.12%, b by 0.47% and c by 0.41%.", "The r²SCAN+rVV10 gap changes by −72 meV when squeezed and by +69 meV when stretched, so dE/d ln V is 3.53 eV and dE/dP is −97.6 meV per GPa.", "The least direct gap changes by −79 meV when squeezed and by +77 meV when stretched, so its dE/d ln V is 3.90 eV and its dE/dP is −108.0 meV per GPa."]}, "run_times": {"this_property": ["r²SCAN+rVV10 relaxation in a fixed cell, 6 runs (8 atoms, 192 k-points): from 8 s (1 step) to 21 s (5 steps) on 16 vCPUs, summing to 90 s.", "r²SCAN+rVV10 single point with band energies, 3 runs (8 atoms, bands at 37 k-points): from 11 s (45 k-points) to 19 s (108 k-points) on 4 vCPUs (AMD EPYC), summing to 42 s.", "Together these used 27 vCPU-minutes."]}}